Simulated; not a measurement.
{"formula": "Ba2YGaS5", "space_group": "P-1", "property": "Seebeck coefficient against doping and temperature", "of": {"carriers": "electrons"}, "method": {"name": "Boltzmann equation at a constant relaxation time, on HSE06's bands with spin–orbit coupling, as our own script fitted them to its levels and r²SCAN's", "program": "The DFT code and BoltzTraP2 26.3.1", "known_error": "In our only tests with gaps over 1 eV in r²SCAN, on three oxides and TiCoSb, whose gaps reach 2.2 eV, it fell short of all 14 measured coefficients, typically by a third. Our checks add no k-points between the lines that a note describes, so a value can occasionally be off by several times what they show, above all where many bands cross near an edge, as in a supercell."}, "notes": ["Each mass is that of one parabolic band with as many electrons and the same conductivity or Seebeck coefficient.", "The values without an axis are for grains of all orientations side by side. In so low a symmetry the axes are the conductivity's principal ones, which are found anew at each doping and temperature.", "While one sign of carrier conducts, the coefficient depends on how the relaxation time changes with energy, and not on its length. The second set of values has scattering in proportion to the density of states, which in doped crystals missed measurements by more, nearly always falling short, and sometimes had the wrong sign.", "The highest power factor is sought among the dopings of 10¹⁷ to 10²¹ per cm³ that give the coefficient the carriers' own sign, and leave the Fermi level within 0.5 eV of the gap.", "Doping only moves the Fermi level in the static crystal's bands, which is crude at 10²¹ per cm³. Phonon drag and polarons are left out, and whether the crystal can be so doped or so heated isn't calculated.", "The remaining notes are on the crystal's structure and ground state.", "The gap in r²SCAN+rVV10 is typically 20 to 30% too narrow, by our tests."], "caution": "Some of these results are doubtful; see the notes after them.", "structure": {"cell": {"a": 7.045, "b": 8.379, "c": 9.061, "alpha": 103.61, "beta": 103.15, "gamma": 107.5}, "sites": [["Ba", "2i", 0.1306, 0.4755, 0.2878], ["Ba", "2i", 0.1659, 0.9916, 0.2967], ["Y", "2i", 0.4964, 0.2293, 0.9976], ["Ga", "2i", 0.3047, 0.3712, 0.6876], ["S", "2i", -0.0052, 0.2429, 0.4949], ["S", "2i", 0.209, 0.9119, 0.9469], ["S", "2i", 0.2153, 0.4079, 0.9239], ["S", "2i", 0.4819, 0.6478, 0.6893], ["S", "2i", 0.4876, 0.1892, 0.6866]], "relaxed_in": "r²SCAN+rVV10", "starting_structure": "a guess, made by putting other elements into another crystal's structure, and relaxing or resizing it with learned potentials"}, "values": {"net_doping_per_cm3": [1e+18, 1e+19, 1e+20, 1e+21], "seebeck_coefficient_microvolt_per_K": {"300 K": [-433, -240, -84, null], "600 K": [-524, -328, -147, null], "900 K": [-577, -379, -191, -45]}, "seebeck_coefficient_with_scattering_by_density_of_states_microvolt_per_K": {"300 K": [-388, -198, -54, null], "600 K": [-474, -279, -104, null], "900 K": [-525, -328, -144, -27]}, "seebeck_coefficient_by_axis_microvolt_per_K": {"best conducting": {"300 K": [-434, -241, -85, null], "600 K": [-526, -330, -151, null], "900 K": [-582, -384, -197, -50]}, "second": {"300 K": [-434, -241, -85, null], "600 K": [-526, -329, -150, null], "900 K": [-580, -382, -194, -43]}, "third": {"300 K": [-431, -238, -78, null], "600 K": [-512, -315, -128, null], "900 K": [-550, -352, -158, 13]}}, "conductivity_over_relaxation_time_1e18_per_ohm_m_s": {"300 K": [0.05, 0.49, 4.8, null], "600 K": [0.048, 0.48, 4.6, null], "900 K": [0.046, 0.46, 4.4, 34]}, "conductivity_over_relaxation_time_by_axis_1e18_per_ohm_m_s": {"best conducting": {"300 K": [0.08, 0.79, 7.7, null], "600 K": [0.078, 0.77, 7.6, null], "900 K": [0.075, 0.75, 7.4, 63]}, "second": {"300 K": [0.045, 0.45, 4.4, null], "600 K": [0.044, 0.44, 4.3, null], "900 K": [0.043, 0.42, 4.2, 33]}, "third": {"300 K": [0.024, 0.24, 2.2, null], "600 K": [0.022, 0.22, 2.0, null], "900 K": [0.019, 0.19, 1.7, 5.1]}}, "fermi_level_above_the_conduction_band_bottom_eV": {"300 K": [-0.06, 0.0, 0.12, null], "600 K": [-0.19, -0.06, 0.1, null], "900 K": [-0.33, -0.15, 0.06, 0.5]}, "conductivity_mass_in_electron_masses": {"300 K": [0.57, 0.57, 0.59, null], "600 K": [0.59, 0.59, 0.61, null], "900 K": [0.62, 0.62, 0.64, 0.83]}, "seebeck_mass_in_electron_masses": {"300 K": [0.63, 0.63, 0.63, null], "600 K": [0.63, 0.63, 0.64, null], "900 K": [0.64, 0.64, 0.64, 0.5]}, "highest_power_factor_over_relaxation_time_1e10_W_per_m_K2_s": {"300 K": 3.7, "600 K": 10, "900 K": 17}, "doping_at_that_power_factor_per_cm3": {"300 K": 4e+19, "600 K": 1e+20, "900 K": 2e+20}, "seebeck_coefficient_at_that_power_factor_microvolt_per_K": {"300 K": -133, "600 K": -137, "900 K": -149}, "gap_of_these_bands_eV": 2.96}, "ground_state": {"method": "r²SCAN+rVV10", "program": "dft", "energy_above_hull_meV_per_atom": 0, "magnetic_order": "none"}, "notes_on_the_results": {"notes": ["The bands are r²SCAN's, corrected by a fit to HSE06's own levels at 37 k-points. Near the edges the fit misses a point that is left out of it by about 2 meV, on average.", "The bands have a gap of 2.96 eV, against a gap of 2.42 eV in r²SCAN with spin–orbit coupling.", "Within 0.3 eV of their bottom, the conduction bands have minima at the zone-boundary point k = (0.5, 0, −0.5) (one valley). Here k is in the reciprocal axes of the conventional cell. Valleys with a barrier of under 15 meV between them count as one. Where two bands cross, the interpolation can make the crossing look like a valley.", "The sums count the calculated bands' states within 1.2 eV of the band edges, with BoltzTraP2's limit on the Fermi function's argument (fd._FD_XMAX) set to 60. For the second set, our script finds the mean squared velocity at each energy in bins of 0.005 meV, on up to eight randomly shifted k-meshes.", "BoltzTraP2 interpolated the bands from 892 k-points that symmetry leaves distinct, and misses further points near the edges by about 1 meV. The crystal's lattice planes lie up to 8.3 Å apart, so each k-point near a band edge was put on a line of 12 across the zone, at right angles to those planes. As a check, the sums were repeated with lines of half as many, and with a Fourier series that is smoother from one line to the next, each time with other random shifts. That changes the given tables of Seebeck coefficients and conductivities by 1% or less, with a coefficient's size taken as at least 86 μV/K and at most 500.", "A null Seebeck coefficient at one doping is where the Fermi level would lie over 0.5 eV beyond the gap, which wasn't calculated."]}, "run_times": {"this_property": ["r²SCAN single point, 2 runs (18 atoms): 9 s (36 k-points) and 15 s (96 k-points) on 16 vCPUs (AMD EPYC).", "r²SCAN single point with band energies, 3 runs (18 atoms, 36 k-points): from 9 s (bands at 14 k-points) to 18 s (bands at 93 k-points) on 16 vCPUs (AMD EPYC), summing to 36 s.", "r²SCAN+SOC single point with band energies, 5 runs (18 atoms, 36 k-points): from 42 s (bands at 7 k-points) to 2.3 min (bands at 89 k-points) on 16 vCPUs, summing to 7.9 min.", "Gaussian-process model of a hybrid's correction to the bands, 3 runs: 2 s each on 4 vCPUs (AMD EPYC), summing to 6 s.", "HSE06+SOC single point with band energies, 3 runs (18 atoms, 12 k-points, light settings): from 2.1 min to 2.8 min (both of those: bands at 9 k-points) on 32 vCPUs (Intel Xeon), summing to 7.6 min.", "r²SCAN+SOC single point with band energies, 7 runs (18 atoms, 36 k-points): from 80 s (bands at 90 k-points) to 8.9 min (bands at 89 k-points) on 16 vCPUs (Intel Xeon), summing to 21 min.", "BoltzTraP2, band interpolation and Boltzmann transport, 3 runs (18 atoms): from 19 s to 34 s (both of those: 14 bands, 892 irreducible k-points) on 4 vCPUs (AMD EPYC), summing to 76 s.", "BoltzTraP2, band interpolation and search for valleys (18 atoms, 14 bands, 271 irreducible k-points): 7 s on 4 vCPUs (AMD EPYC).", "Together these used 12 vCPU-hours."]}}